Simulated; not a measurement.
{"material": "amorphous Si₉₅B₅ oxynitride with 20% N", "nominal_atomic_percent": {"B": 1.79, "N": 12.85, "O": 51.38, "Si": 33.98}, "how_its_cells_were_made": "The learned potential PET-MAD-S 1.6 cooled 6 melts of about 99 atoms (starting temperature 4200 to 4500 K) at 120 K/ps, with its pressure corrected to DFT's, to 45% of their starting temperature, and then to 300 K in a few ps. VASP, in r²SCAN+rVV10 without spin, then relaxed each glass's atoms and volume at 0 K. Springs kept the hot anions from pairing. So fast a quench leaves more disorder than a real glass has, and the composition may really crystallise or unmix.", "caution": "Some of these results are doubtful; see the notes after them.", "cell": "Number 6 of 6. One cell's values scatter about the glass's.", "atoms_in_the_cell": {"B": 1, "N": 13, "O": 52, "Si": 35}, "structure": {"method": "A learned potential's quench, last relaxed in r²SCAN+rVV10 by our DFT code.", "cubic_cell_side_angstrom": 11.351, "positions_angstrom": {"B": [[8.21, 7.86, 0.58]], "N": [[1.55, 6.61, 9.38], [5.66, 3.54, 11.06], [1.8, 0.25, 10.55], [6.77, 0.08, 7.57], [2.88, 10.38, 1.1], [3.66, 6.85, 7.29], [0.09, 10.87, 8.38], [0.19, 10.64, 1.59], [7.8, 7.42, 10.8], [5.02, 4.67, 8.61], [6.35, 2.91, 6.71], [2.65, 5.35, 4.89], [10.52, 9.99, 3.71]], "O": [[7.86, 1.61, 5.38], [7.15, 1.76, 1.25], [10.52, 7.83, 5.3], [10.66, 1.38, 3.23], [5.29, 6.32, 10.67], [7.21, 11.24, 10.24], [0.57, 3.3, 6.51], [4.5, 10.32, 3.5], [4.61, 0.02, 10.52], [0.32, 2.49, 1.18], [10.44, 8.24, 7.92], [8.89, 10.12, 8.78], [5.65, 8.96, 10.35], [9.19, 3.84, 5.91], [2.67, 8.72, 9.07], [3.59, 8.02, 2.54], [0.86, 8.02, 2.27], [0.82, 3.73, 3.48], [6.85, 0.13, 3.35], [11.31, 1.99, 9.83], [8.27, 8.83, 4.41], [0.8, 9.04, 10.92], [3.35, 3.66, 2.77], [1.86, 4.19, 8.51], [10.8, 5.73, 6.85], [3.24, 4.75, 10.66], [8.75, 1.43, 8.92], [7.94, 6.36, 3.42], [6.23, 7.17, 8.44], [8.88, 11.3, 1.78], [4.69, 1.5, 3.02], [9.62, 3.23, 10.86], [5.33, 0.66, 5.42], [8.59, 8.28, 1.77], [1.97, 9.82, 3.61], [6.2, 8.26, 2.91], [4.54, 7.41, 4.87], [0.67, 4.45, 10.84], [9.73, 10.14, 6.31], [5.42, 5.8, 2.99], [3.5, 3.15, 6.79], [10.02, 3.71, 8.31], [5.19, 5.32, 6.29], [3.45, 1.78, 0.79], [7.31, 4.31, 1.85], [1.98, 1.46, 2.94], [2.62, 7.42, 0.3], [2.06, 5.72, 2.26], [6.31, 10.55, 1.06], [7.07, 4.09, 4.4], [1.91, 1.59, 8.12], [1.31, 7.65, 6.78]], "Si": [[0.58, 2.29, 2.79], [0.55, 9.51, 2.87], [6.68, 3.22, 0.86], [3.75, 6.21, 5.68], [10.52, 4.14, 6.82], [7.3, 0.25, 1.81], [2.19, 7.22, 1.82], [4.98, 3.77, 7.14], [7.78, 7.95, 3.18], [5.12, 6.18, 7.84], [10.22, 9.89, 7.89], [7.7, 3.21, 5.62], [1.96, 3.04, 7.4], [10.28, 11.28, 2.57], [9.75, 9.24, 5.01], [2.23, 4.63, 3.49], [1.24, 10.42, 0.31], [3.27, 9.82, 2.65], [3.3, 0.36, 0.02], [0.98, 0.64, 9.07], [11.07, 7.32, 6.74], [6.57, 1.14, 6.39], [6.92, 5.12, 3.2], [9.74, 2.55, 9.35], [1.86, 5.02, 9.87], [4.97, 7.33, 3.33], [5.94, 10.48, 10.81], [1.88, 8.0, 10.32], [6.29, 7.49, 10.08], [7.86, 0.02, 8.75], [4.84, 4.76, 10.33], [2.31, 7.47, 8.04], [5.35, 0.31, 3.88], [3.36, 2.12, 2.37], [11.23, 3.11, 11.16]]}}, "density": {"method": "The volume that VASP's r²SCAN+rVV10 gave after the learned potential's quench.", "known_error": "It was 4% from the measured density (root mean square) in 45 oxide glasses and dense films.", "g_per_cm3": 2.28}, "thermal_conductivity": {"method": "Calculated by the harmonic theory of Allen and Feldman, in r²SCAN+rVV10 without spin, by our plane-wave PAW DFT code. That relaxed the cell's atoms again at its volume, to 0.003 eV/Å, and found its force constants by perturbation theory, at 500 eV and Γ. They were interpolated to 4×4×4 wavevectors, with the long-ranged forces of the Born charges. A mode's diffusivity sums its couplings to the others by the heat flux, and we gave that sum's delta function a Gaussian's standard deviation of 1.5 meV, which is four spacings of the lower half of the modes. The modes have Bose–Einstein statistics, and the structure is frozen at every temperature. Anharmonicity, the long free paths of sound waves, any electrons' heat and a film's interfaces are left out.", "known_error": "It usually reads low, and it failed its check on films. For about 55 bulk oxide glasses at room temperature, it gave a median 0.8 of the measured value, and 0.65 to 1.1 for eight in ten. About a quarter of those were measured as diffusivities, which we multiplied by our own heat capacities. For 19 oxide and nitride films the median was 0.8 too, but that range was 0.5 to 1.6, and it predicted the changes between one laboratory's films no better than assuming none. In–Zn and In–Ga–Zn oxides read 0.45 to 0.75, and no oxide of Hf or Zr could be checked. Other temperatures are nearly unchecked, and the cold values can be much lower still, as Si₃N₄'s was at 100 K.", "at_300_k_w_per_m_k": 0.904, "along_x_y_and_z_at_300_k_w_per_m_k": [0.852, 0.949, 0.911], "by_temperature_w_per_m_k": {"100 K": 0.425, "150 K": 0.606, "200 K": 0.736, "250 K": 0.831, "300 K": 0.904, "400 K": 1.0, "500 K": 1.07, "600 K": 1.11}}, "dielectric_response": {"method": "Perturbation theory in r²SCAN+rVV10 by our DFT code, on a shifted 2×2×2 mesh, with the ions' part from the harmonic modes at Γ. One soft mode can dominate that part in a cell.", "known_error": "These weren't themselves checked against measurements. In 356 oxide cells both constants were a median 2% above those of a method in VASP, whose static constant erred by about 25% against measured oxides. That one was 1.6 to 1.8 times too high for five of nine films with much La or Zr, and only 0.4 to 0.6 of the four highest measured constants, those of Nb₂O₅, SrTa₂O₆, LaLuO₃ and a bismuth borate.", "electronic_dielectric_constant": 2.4, "static_dielectric_constant": 4.36, "mean_born_charges_e": {"B": 1.44, "N": -1.92, "O": -1.66, "Si": 3.14}}, "notes_on_the_results": {"caution": ["In this cell, as last relaxed in r²SCAN+rVV10 by our DFT code, boron has only two neighbours within 2 Å at 1 of 1 site. The learned potential's fast quench often leaves such atoms, which a real glass needn't have. In r²SCAN+rVV10, cells with them typically have a harmonic mode at 1,800 to 2,100 cm⁻¹, which cells without them lack."]}, "run_times": ["r²SCAN+rVV10 relaxation, perturbation theory with a field and Allen–Feldman sums in our DFT code (101 atoms): 321 s on 16 vCPUs (AMD EPYC)."]}